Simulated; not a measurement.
{"formula": "Sr2WO5", "space_group": "C2/c", "property": "surface energy and band edges", "of": {"face": "(1 0 0)", "termination": "Sr, with 2 O at 0.47 Å beneath it as cut"}, "method": {"name": "r²SCAN on a slab, with HSE06 for the band edges that are marked so", "program": "dft", "known_error": "In our tests on ten faces, ionisation energies were on average 0.4 eV off in HSE06 and 0.8 in r²SCAN, and up to 1.1 and 1.7 too low (MgO), and seven faces' affinities 0.3 and 0.4 eV off on average, and up to 0.9 and 1.2; the surface energy is untested."}, "notes": ["The band edges are the crystal's own, and leave out the face's states in the gap.", "The cut breaks 18.3 Sr–O (2.47 to 2.57 Å) bonds per nm², for the two new faces together.", "The slab is bare and stoichiometric. A learned potential (PET-OMat) chose its cut and starting positions, from which r²SCAN relaxed it, with its middle held. A reconstruction may have been missed.", "The values leave out spin–orbit coupling.", "The remaining notes are on the crystal's structure and ground state.", "The gap in r²SCAN is typically 20 to 30% too narrow, by our tests."], "caution": "Some of these results are doubtful; see the notes after them.", "values": {"surface_energy_J_per_m2": 0.82, "ionisation_energy_eV": 3.67, "electron_affinity_eV": 0.82, "ionisation_energy_hse06_eV": 4.39, "electron_affinity_hse06_eV": 0.53, "filled_surface_states_above_valence_top_eV": 0.1, "tensile_surface_stress_averaged_over_directions_N_per_m": 1.4, "outer_atoms_move_out_from_slab_middle_A": {"Sr": -0.21}}, "structure": {"cell": {"a": 11.365, "b": 5.675, "c": 7.717, "beta": 109.68}, "sites": [["Sr", "8f", 0.172, 0.474, 0.3356], ["W", "4a", 0, 0, 0], ["O", "4e", 0, 0.0697, 0.25], ["O", "8f", 0.1267, 0.2361, 0.5881], ["O", "8f", 0.129, 0.2256, 0.0394]], "relaxed_in": "r²SCAN", "starting_structure": "a calculated one from the Alexandria database", "slab": {"atoms": 48, "thickness_A": 16.1, "surface_cell": {"a": 5.68, "b": 7.72, "gamma": 90.0}}}, "ground_state": {"method": "r²SCAN", "program": "dft", "energy_above_hull_meV_per_atom": 64, "magnetic_order": "none"}, "notes_on_the_results": {"notes": ["The surface stress isn't converged with thickness: a thinner slab gives 1.0 N/m.", "The remaining notes are on the crystal's structure and ground state.", "The crystal lies 64 meV per atom above another structure of this formula, one from our own calculations in space group C2/m.", "Another structure of this formula, one from the Materials Project in space group Pnma, lies 51 meV per atom below the crystal."]}, "run_times": {"this_property": ["The learned potential PET-OMat, first guess at the structure, which DFT may not use (16 atoms): 14 s on 4 vCPUs (AMD EPYC).", "The learned potential PET-OMat, screening and relaxations of candidate slabs, 3 runs (at most 128 atoms): from 77 s (1 face) to 17 min (15 faces) on 16 vCPUs (AMD EPYC), summing to 23 min.", "r²SCAN relaxation in a fixed cell, 6 runs (cell with vacuum): from 11 s (32 atoms, 9 k-points, 8 steps) to 1.8 min (96 atoms, 6 k-points, 9 steps) on 16 vCPUs, summing to 5.3 min.", "r²SCAN single point, 7 runs (cell with vacuum): from 18 s (64 atoms, 4 k-points) to 63 s (96 atoms, 8 k-points) on 16 vCPUs, summing to 4.0 min.", "r²SCAN single point, 5 runs: from 20 s (16 atoms, 60 k-points) to 43 s (32 atoms, 12 k-points, cell with vacuum) on 4 vCPUs (Intel Xeon), summing to 2.4 min.", "r²SCAN single point with band energies, 3 runs (cell with vacuum): from 20 s (48 atoms, 12 k-points, bands at 22 k-points) to 2.2 min (96 atoms, 8 k-points, bands at 17 k-points) on 16 vCPUs, summing to 3.8 min.", "r²SCAN single point with band energies, 2 runs (16 atoms, bands at 1 k-point): 10 s (30 k-points) and 12 s (45 k-points) on 4 vCPUs (Intel Xeon).", "HSE06 single point with band energies (16 atoms, 45 k-points, bands at 2 k-points): 26 s on 16 vCPUs (Intel Xeon).", "HSE06 single point, 3 runs (cell with vacuum): from 68 s (32 atoms, 6 k-points) to 1.7 min (64 atoms, 6 k-points) on 16 vCPUs, summing to 4.2 min.", "Together these used 11 vCPU-hours.", "These runs were for 3 cuts of its faces together."]}}